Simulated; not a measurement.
{"formula": "K4CrS4", "space_group": "P4_2/nmc", "property": "relaxed structure and formation energy", "method": {"name": "r²SCAN+rVV10", "program": "dft"}, "notes": ["A learned potential took the relaxation's first steps, and DFT finished it. No distortion of lower symmetry was looked for, except any that an order of spins or orbitals brings, so the crystal may be unstable against one.", "The hull is built from a list of measured and predicted phases of these elements, in the same method. Most of those were relaxed by a learned potential and then loosely by DFT, which in a few left the potential's cell as it was.", "In our tests the cohesive energies of 22 transition metals missed by 0.4 eV per atom on average, and a compound carries its elements' errors in proportion.", "The formation energy is relative to bcc K, antiferromagnetic bcc Cr and orthorhombic S₈.", "Our list of phases has no other structure of this formula, so none was compared.", "Without a U, the gap in r²SCAN+rVV10 of a compound with moments on an open d shell can be several times too narrow.", "r²SCAN+rVV10 can choose the wrong magnetic order, or give one to a crystal that really has none."], "structure": {"origin_choice": 2, "cell": {"a": 8.717, "c": 6.697}, "sites": [["K", "8g", 0.25, 0.0269, 0.5985], ["Cr", "2a", 0.75, 0.25, 0.75], ["S", "8g", 0.25, 0.5411, 0.0676]], "relaxed_in": "r²SCAN+rVV10", "before_relaxation": {"source": "a calculated one from the Alexandria database", "space_group": "P4_2/nmc", "origin_choice": 2, "cell": {"a": 8.839, "c": 6.824}, "sites": [["K", "8g", 0.25, 0.0255, 0.5988], ["Cr", "2a", 0.75, 0.25, 0.75], ["S", "8g", 0.25, 0.5431, 0.0694]]}}, "values": {"formation_energy_eV_per_atom": -1.253, "energy_above_hull_meV_per_atom": 0, "cohesive_energy_eV_per_atom": 3.45, "band_gap_eV": 1.08, "gap_is_direct": false, "least_direct_gap_eV": 1.24, "density_g_per_cm3": 2.2, "volume_Å3_per_atom": 28.27, "magnetic_order": "ferromagnetic", "kind_of_order_is_decided_in_this_method": true, "net_moment_μB_per_formula_unit": 2.0, "dimensions_of_bonding": 3, "is_polar": false, "nearest_neighbours_Å": {"Cr–S": 2.19, "K–S": 3.2}, "neighbours": {"K": "6 S (3 at 3.20, 2 at 3.22 and 1 at 3.60 Å) and 1 Cr at 3.36 Å [KS₆ octahedron, uneven bonds, angles 62 to 105°]", "Cr": "4 S at 2.19 Å [CrS₄ tetrahedron]", "S": "1 Cr at 2.19 Å and 6 K (3 at 3.20, 2 at 3.22 and 1 at 3.60 Å)"}, "shortest_distances_of_other_pairs_Å": {"K–K": 3.89}, "lowest_mixture_of_other_formulas": [{"formula": "K5S3", "space_group": "I4/m", "share_of_atoms": 0.444, "formation_energy_eV_per_atom": -1.234, "structure_is_by_analogy": true}, {"formula": "KCrS2", "space_group": "R-3m", "share_of_atoms": 0.444, "formation_energy_eV_per_atom": -1.281, "structure_is_from": "the Materials Project"}, {"formula": "K2S2", "space_group": "P-62m", "share_of_atoms": 0.111, "formation_energy_eV_per_atom": -1.119, "structure_is_from": "the Materials Project"}], "energy_above_that_mixture_meV_per_atom": -11}, "notes_on_the_results": {"notes": ["The relaxed crystal is itself among the listed phases, one from Alexandria.", "The band gap is indirect, from Γ to R. Both edges of the gap belong to the majority spin. The least direct gap within one spin lies at Γ."], "on_the_method": {"known_error": "On compounds with a large volume per atom in our tests, it missed measured formation enthalpies by 0.06 eV per atom and volumes by 1.7% on average. Its competing phases and elements may have used any of our builds. Put on one zero, their energies agreed within 0.13 meV per atom in nine of ten, but about one magnetic run in fifty ended in another state."}}, "run_times": {"relaxation_and_ground_state": ["The learned potential PET-OMat, first guess at the structure, which DFT may not use (18 atoms): 7 s on 4 vCPUs (Intel Xeon).", "r²SCAN+rVV10 single point, 5 runs (18 atoms): from 6 s (3×3×3 k-mesh, light settings) to 11 s (3×3×3 k-mesh, spin-polarised, light settings) on 4 vCPUs (AMD EPYC), summing to 45 s.", "r²SCAN+rVV10 single point, 5 runs (spin-polarised): from 9 s (18 atoms, 96 k-points) to 35 s (36 atoms, 48 k-points) on 16 vCPUs (AMD EPYC), summing to 80 s.", "r²SCAN+rVV10 relaxation (18 atoms, 16 k-points, spin-polarised, 5 steps): 9 s on 16 vCPUs (Intel Xeon).", "r²SCAN+rVV10 single point with band energies, 5 runs (18 atoms, 96 k-points, spin-polarised): from 13 s (bands at 13 k-points) to 31 s (bands at 6 k-points) on 16 vCPUs, summing to 88 s.", "Together these used 51 vCPU-minutes."]}}